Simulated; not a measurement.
{"formula": "Cr3BO6", "space_group": "Pnma", "property": "Bader charges", "method": {"name": "r²SCAN+U (U = 1 eV on Cr), with Bader's analysis of the density", "program": "our DFT code", "known_error": "In our tests on over 100 crystals, our DFT code's and VASP's mean charges of an element differed by 0.01 e in the median, and by about 0.3 e at most, in perchlorates, where our DFT code's match a calculation with all the electrons."}, "notes": ["Sites are numbered by element in the order of the structure's list, and are given only where an element's atoms differ by 0.05 e or more.", "A Bader charge is not an oxidation state: in a salt it's usually smaller, and in an alloy it also counts how the atoms share the space.", "Our own script averages the atoms' charges, and gives any maximum of the density on a bond between two like atoms of a non-metal or metalloid to those atoms.", "The remaining notes are on the crystal's structure and ground state.", "In our tests on oxides, the gap in r²SCAN with a U missed measured ones by 0.5 eV on average, and was about as often too wide as too narrow.", "r²SCAN+U can choose the wrong magnetic order, or give one to a crystal that really has none."], "caution": "The crystal's structure or ground state is in some doubt; see the notes after the results.", "values": {"mean_charges_e": {"Cr": 1.88, "B": 2.42, "O": -1.34}, "charges_of_unlike_sites_e": {"O1": -1.47, "O2": -1.4, "O3": -1.18, "O4": -1.42}, "mean_basin_volumes_Å3": {"Cr": 7.8, "B": 1.2, "O": 11.2}}, "structure": {"cell": {"a": 9.891, "b": 8.406, "c": 4.426}, "sites": [["Cr", "4c", 0.0954, 0.25, 0.0228], ["Cr", "8d", 0.1282, 0.5695, 0.5016], ["B", "4c", 0.2787, 0.25, 0.5793], ["O", "4c", 0.2769, 0.25, 0.2535], ["O", "4c", 0.4186, 0.25, 0.7162], ["O", "8d", 0.0326, 0.0815, 0.2664], ["O", "8d", 0.2112, 0.1098, 0.7278]], "relaxed_in": "r²SCAN+U (U = 1 eV on Cr)", "starting_structure": "a measured one from the Crystallography Open Database"}, "ground_state": {"method": "r²SCAN+U", "program": "our DFT code", "energy_above_hull_meV_per_atom": 21, "magnetic_order": "antiferromagnetic", "kind_of_order_is_decided_in_this_method": false}, "notes_on_the_results": {"notes": ["The remaining notes are on the crystal's structure and ground state.", "The magnetic order is undecided, since the lowest states are too close to rank with confidence.", "The gap depends on the order: in r²SCAN+U and on the same k-points, another state, with a net moment of 3.0 μB per formula unit, has a gap that is 0.14 eV narrower.", "In its magnetic order, a distortion shifts atoms by up to 0.01 Å, which is averaged out in the structure that is given."]}, "run_times": {"this_property": ["Our DFT code, r²SCAN+U single point with Bader charges (40 atoms, 108 k-points, spin-polarised): 2.1 min on 16 vCPUs (AMD EPYC)."]}}